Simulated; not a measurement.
{"formula": "ScHf5N5", "space_group": "C2/m", "property": "electric field gradients and quadrupole couplings", "method": {"name": "r²SCAN", "program": "dft", "known_error": "In our tests on 74 crystals, 83 quadrupole couplings of various elements lay typically 10% from the measured ones, and within 25% four times in five, though small ones can be far off."}, "notes": ["The gradients are for atoms at rest. Vzz is the tensor's principal value of largest size. A coupling is the size of eQVzz/h, for the isotope's tabulated quadrupole moment Q (Stone, IAEA, INDC(NDS)-0833, 2021). A site's number counts its element's sites in the structure's order.", "Spin–orbit coupling is left out, which can move the gradients at and beside Hf. In our tests it moved some heavy elements' by next to nothing, and Bi's in Bi₂Se₃ by over half."], "caution": "Some of these results are doubtful; see the notes after them.", "structure": {"cell": {"a": 10.087, "b": 4.537, "c": 6.366, "beta": 108.67}, "sites": [["Sc", "2a", 0, 0, 0], ["Hf", "2c", 0, 0, 0.5], ["Hf", "4i", 0.3309, 0, 0.1636], ["Hf", "4i", 0.3312, 0, 0.6696], ["N", "2b", 0, 0.5, 0], ["N", "4i", 0.1666, 0, 0.332], ["N", "4i", 0.1693, 0, 0.8365]], "relaxed_in": "r²SCAN", "starting_structure": "a calculated one from the Alexandria database"}, "values": {"sites": {"Sc": {"Vzz_1e21_V_per_m2": -0.84, "asymmetry": 0.37, "Vzz_axis": "towards a neighbouring N", "isotope": "45Sc", "quadrupole_coupling_size_MHz": 4.47, "highest_NQR_line_MHz": 0.944}, "Hf1": {"Vzz_1e21_V_per_m2": 11.5, "asymmetry": 0.51, "isotope": "177Hf", "quadrupole_coupling_size_MHz": 941, "highest_NQR_line_MHz": 196}, "Hf2": {"Vzz_1e21_V_per_m2": -2.37, "asymmetry": 0.09, "isotope": "177Hf", "quadrupole_coupling_size_MHz": 194, "highest_NQR_line_MHz": 41.4}, "Hf3": {"Vzz_1e21_V_per_m2": -3.44, "asymmetry": 0.23, "isotope": "177Hf", "quadrupole_coupling_size_MHz": 280, "highest_NQR_line_MHz": 59.8}, "N1": {"Vzz_1e21_V_per_m2": -0.35, "asymmetry": 0.91, "isotope": "14N", "quadrupole_coupling_size_MHz": 0.175, "highest_NQR_line_MHz": 0.171}, "N2": {"Vzz_1e21_V_per_m2": -0.49, "asymmetry": 0.81, "isotope": "14N", "quadrupole_coupling_size_MHz": 0.241, "highest_NQR_line_MHz": 0.23}, "N3": {"Vzz_1e21_V_per_m2": 0.3, "asymmetry": 0.92, "isotope": "14N", "quadrupole_coupling_size_MHz": 0.149, "highest_NQR_line_MHz": 0.146}}}, "ground_state": {"method": "r²SCAN", "program": "dft", "energy_above_hull_meV_per_atom": 32, "magnetic_order": "none"}, "notes_on_the_results": {"notes": ["At Hf1, Hf2, Hf3, N1, N2 and N3, a coarser mesh of k-points may change the gradient by up to a quarter, or by 0.04 × 10²¹ V/m² where it is small.", "Where the asymmetry is near 1, Vzz's sign and axis say little."]}, "run_times": {"this_property": ["r²SCAN single point with electric field gradients, 2 runs (11 atoms): 13 s (672 k-points) and 26 s (1,470 k-points) on 16 vCPUs (AMD EPYC)."]}}